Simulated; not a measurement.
{"formula": "In2Sn5", "space_group": "Immm", "property": "Bader charges", "method": {"name": "r²SCAN, with Bader's analysis of the density", "program": "our DFT code", "known_error": "In our tests on over 100 crystals, our DFT code's and VASP's mean charges of an element differed by 0.01 e in the median, and by about 0.3 e at most, in perchlorates, where our DFT code's match a calculation with all the electrons."}, "notes": ["Sites are numbered by element in the order of the structure's list, and are given only where an element's atoms differ by 0.05 e or more.", "A Bader charge is not an oxidation state: in a salt it's usually smaller, and in an alloy it also counts how the atoms share the space.", "Our own script averages the atoms' charges, and gives any maximum of the density on a bond between two like atoms of a non-metal or metalloid to those atoms.", "Electrons between the atoms, as in an electride, count as an atom's unless the density has a maximum there.", "The values leave out spin–orbit coupling.", "The remaining notes are on the crystal's structure and ground state.", "r²SCAN puts grey tin, the reference for Sn, about 0.1 eV per atom too far below white tin, the metal (against the real difference in Mehl et al., arXiv:2010.07168). So a metal's formation energy can be about 0.1 eV too high for each Sn atom, as our fit to measured intermetallics also finds, with a wide scatter. That changes its energy above the hull only where elemental Sn is a competing phase."], "values": {"mean_charges_e": {"In": 0.12, "Sn": -0.05}, "charges_of_unlike_sites_e": {"Sn1": 0.02, "Sn2": -0.08, "Sn3": -0.05}, "mean_basin_volumes_Å3": {"In": 26.5, "Sn": 28.1}}, "structure": {"cell": {"a": 3.279, "b": 4.073, "c": 28.952}, "sites": [["In", "4i", 0, 0, 0.1378], ["Sn", "2a", 0, 0, 0], ["Sn", "4i", 0, 0, 0.4293], ["Sn", "4j", 0.5, 0, 0.2812]], "relaxed_in": "r²SCAN", "starting_structure": "a calculated one from the Alexandria database"}, "ground_state": {"method": "r²SCAN", "program": "our DFT code", "energy_above_hull_meV_per_atom": 153, "magnetic_order": "none"}, "notes_on_the_results": {"notes": ["The remaining notes are on the crystal's structure and ground state.", "The crystal's relaxation began in space group C2/m with 7 atoms in the primitive cell, and ended within 0.03 Å of the higher symmetry of space group Immm."]}, "run_times": {"this_property": ["Our DFT code, r²SCAN single point with Bader charges (7 atoms, 480 k-points): 15 s on 16 vCPUs (Intel Xeon)."]}}